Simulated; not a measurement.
{"material": "amorphous C₄₇Si₂₈N₂₅ at 2.801 g/cm³", "family": "covalent amorphous films", "design": {"base": "C", "second": "Si", "second_percent": 28, "third": "N", "third_percent": 25, "fourth": null, "fourth_percent": 0, "packing": 92}, "nominal_atomic_percent": {"C": 47.0, "N": 25.0, "Si": 28.0}, "method": "Learned potentials (NEPs) cooled 6 melts of about 99 atoms (starting temperature 4200 to 4700 K) at 9.4 to 37 K/ps, at the design's density. Of several coolings of each, the amorphous one of lowest energy was annealed by the learned potential PET-MAD. The amorphous ones were 6 from NEP89. r²SCAN+rVV10 then relaxed each glass's atoms at 0 K. Springs hindered gas molecules from forming while it was hot, and where there is Si they also hinder any O from bonding to C or H. The density is an input. So fast a quench leaves far more dangling bonds than a real film has, and the composition may really crystallise or unmix. VASP then calculated the cells in r²SCAN+rVV10 at one k-point, without spin. A cell counts as relaxed if no force is over 0.15 eV/Å. A learned potential proposes how the ions follow a strain or a field, and directions in which it slides are pinned. That can leave one cell's modulus a fifth too high. The moduli are Voigt's averages, an upper bound. Neighbours are counted within 0.4 Å of the sum of their covalent radii but not across four-membered rings, and their means are over the atoms other than hydrogen. The mean bond length averages each kind of bond's median, and leaves out bonds to hydrogen. The formation energy is from the elements' crystals and molecules, whose runs had their own cutoff and k-meshes, with no correction. The electrons' responses are plain r²SCAN's. The spectrum is of independent electrons on a finer mesh, with the empty bands raised by HSE06's shift. The index is at 633 nm, from ε∞ in a finite field, with that spectrum's dispersion. A defect's absorption can pull a cell's index below √ε∞.", "check_against_measurements": {"summary": "Against measurements on deposited films, at their measured densities, this method's mean error, and its root-mean-square error in a change, were: Young's modulus 15% high and 31% (9 cases, and 4 with no value); index 31% high and 76% (10 cases, and 7 with no value); dielectric constant κ 4% low and 23% (13 cases, and 1 with no value). Over amorphous materials of all sorts, they were 1% high and 2% for 50 bond lengths, and 1% high and 13% for 53 coordination numbers. The index did no better than predicting no change. No formation energy or thermal conductivity was compared.", "properties": {"Young's modulus": {"bar": "missed, with an error in a change of 31%, against a bar of 22% and 143% for predicting no change", "least_change_taken_as_resolved": "37%"}, "dielectric constant κ": {"bar": "missed, with an error in a change of 23%, against a bar of 15% and 40% for predicting no change", "least_change_taken_as_resolved": "27%"}, "mean bond length": {"bar": "missed, with an error in a change of 2.7% among films, against a bar of 2% and 22% for predicting no change", "least_change_taken_as_resolved": "4%"}, "mean coordination number": {"bar": "missed, with an error in a change of 13% (15% among films), against a bar of 10% and 69% for predicting no change", "least_change_taken_as_resolved": "17%"}}, "failed": {"refractive index": "an error in a change of 76%, against a bar of 3.5% and 18% for predicting no change"}}, "caution": "Some of these results are doubtful; see the notes after them.", "density_g_per_cm3": {"mean": 2.801, "standard_error": 0.0, "cells": 6}, "youngs_modulus_gpa": {"mean": 262.009, "standard_error": 7.417, "cells": 6}, "mean_coordination": {"mean": 3.383, "standard_error": 0.022, "cells": 6}, "mean_bond_length_angstrom": {"mean": 1.673, "standard_error": 0.005, "cells": 6}, "formation_energy_ev_per_atom": {"mean": -0.106, "standard_error": 0.014, "cells": 6}, "pressure_gpa": {"mean": 2.124, "standard_error": 1.552, "cells": 6}, "reuss_lower_bound_on_youngs_modulus_gpa": 238.495, "neighbours": {"C": {"C": {"number": 2.394, "median_distance_angstrom": 1.448}, "N": {"number": 0.054, "median_distance_angstrom": 1.44}, "Si": {"number": 0.771, "median_distance_angstrom": 1.86}}, "N": {"C": {"number": 0.101, "median_distance_angstrom": 1.44}, "Si": {"number": 2.905, "median_distance_angstrom": 1.748}}, "Si": {"C": {"number": 1.295, "median_distance_angstrom": 1.86}, "N": {"number": 2.59, "median_distance_angstrom": 1.748}, "Si": {"number": 0.108, "median_distance_angstrom": 2.38}}}, "notes_on_the_results": {"known_limit": "A later test found that the cells of amorphous C₄₇Si₂₈N₂₅ at 2.801 g/cm³ (a packing of 92) have partly unmixed. On average, C is 66% of the atoms in a cell's richer half and 25% in the other, where a random mix would give about 55% and 39%. The means over the cells may therefore depend on their size, and needn't be a uniform film's. ", "remarks": ["Cell 1 gave no response to a field. Its ε∞ was very uneven or far too large, as a level in the gap can make it, and is left out.", "Cell 2 gave no response to a field. Its ε∞ was very uneven or far too large, as a level in the gap can make it, and is left out.", "Cell 4 gave no response to a field. Its gap in r²SCAN is under 0.25 eV, which is too narrow for a finite field.", "HSE06's highest filled and lowest empty levels at Γ, which may be a defect's, lie 0.98, 0.92, 1.37, 0.49 eV apart in the cells. It puts the six levels on each side of the gap 0.63 eV further apart, on average, than r²SCAN does."]}, "run_times": ["melt and quenches on learned NEPs in LAMMPS, and an anneal on PET-MAD-S 1.6, 6 runs (96 to 103 atoms): 5,993 to 13,216 s each on 4 vCPUs (AMD EPYC).", "r²SCAN+rVV10 relaxation in VASP, 6 runs (96 to 103 atoms): 404 to 2,010 s each on 16 vCPUs (AMD EPYC).", "r²SCAN response to a field in VASP, 3 runs (96 to 103 atoms): 1,073 to 1,682 s each on 16 vCPUs (AMD EPYC, Intel Xeon).", "r²SCAN+rVV10 force constants in VASP, 3 runs (96 to 103 atoms): 398 to 561 s each on 16 vCPUs (AMD EPYC, Intel Xeon).", "r²SCAN+rVV10 elastic constants in VASP, 6 runs (96 to 103 atoms): 593 to 1,331 s each on 16 vCPUs (AMD EPYC, Intel Xeon).", "HSE06 levels in VASP, 4 runs (96 to 103 atoms): 76 to 131 s each on 16 vCPUs (AMD EPYC).", "r²SCAN optical spectrum in VASP, 4 runs (96 to 103 atoms): 266 to 668 s each on 16 vCPUs (AMD EPYC, Intel Xeon).", "r²SCAN response to a field in VASP, with no result: 65 s on 16 vCPUs (AMD EPYC)."]}